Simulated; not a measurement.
{"formula": "Ag2GeS3", "space_group": "Imm2", "property": "Seebeck coefficient against doping and temperature", "of": {"carriers": "holes"}, "method": {"name": "Boltzmann equation at a constant relaxation time, on HSE06's bands with spin–orbit coupling, as our own script fitted them to its levels and r²SCAN's", "program": "The DFT code and BoltzTraP2 26.3.1", "known_error": "In our tests on 16 doped crystals with gaps under 1 eV in r²SCAN, it missed 66 measured coefficients by 20 μV/K in the median, and nine in ten by under 70."}, "notes": ["BoltzTraP2 interpolated the bands from 156 k-points that symmetry leaves distinct, and misses further points near the edges by about 1 meV.", "Each mass is that of one parabolic band with as many holes and the same conductivity or Seebeck coefficient. Those are of the holes alone, and count the undoped crystal's own among them.", "The values without an axis are for grains of all orientations side by side.", "While one sign of carrier conducts, the coefficient depends on how the relaxation time changes with energy, and not on its length. The second set of values has scattering in proportion to the density of states, which in doped crystals missed measurements by more, nearly always falling short, and sometimes had the wrong sign.", "The highest power factor is sought among the dopings of 10¹⁷ to 10²¹ per cm³ that give the coefficient the carriers' own sign, and leave the Fermi level within 0.5 eV of the gap.", "Doping only moves the Fermi level in the static crystal's bands, which is crude at 10²¹ per cm³. Phonon drag and polarons are left out, and whether the crystal can be so doped or so heated isn't calculated.", "The remaining notes are on the crystal's structure and ground state.", "r²SCAN puts Cu's and Ag's filled d levels too high, so such a compound's gap is typically 0.6 to 1.1 eV too narrow, and can close."], "caution": "Some of these results are doubtful; see the notes after them.", "values": {"net_doping_per_cm3": [1e+18, 1e+19, 1e+20, 1e+21], "seebeck_coefficient_microvolt_per_K": {"300 K": [562, 365, 177, 33], "600 K": [636, 440, 244, 66], "900 K": [223, 470, 281, 94]}, "seebeck_coefficient_with_scattering_by_density_of_states_microvolt_per_K": {"300 K": [512, 316, 138, 13], "600 K": [566, 400, 207, 33], "900 K": [-417, 327, 242, 55]}, "seebeck_coefficient_by_axis_microvolt_per_K": {"a": {"300 K": [562, 364, 177, 31], "600 K": [635, 438, 242, 62], "900 K": [287, 469, 278, 90]}, "b": {"300 K": [547, 350, 163, 42], "600 K": [626, 434, 240, 80], "900 K": [-84, 462, 290, 120]}, "c": {"300 K": [571, 374, 186, 38], "600 K": [646, 450, 254, 74], "900 K": [160, 477, 290, 100]}}, "conductivity_over_relaxation_time_1e18_per_ohm_m_s": {"300 K": [0.03, 0.3, 3.0, 25], "600 K": [0.029, 0.29, 2.8, 23], "900 K": [0.045, 0.26, 2.5, 20]}, "conductivity_over_relaxation_time_by_axis_1e18_per_ohm_m_s": {"a": {"300 K": [0.069, 0.69, 7.0, 57], "600 K": [0.066, 0.66, 6.5, 52], "900 K": [0.094, 0.59, 5.8, 46]}, "b": {"300 K": [0.0063, 0.063, 0.6, 4.7], "600 K": [0.0056, 0.056, 0.54, 4.5], "900 K": [0.014, 0.051, 0.49, 4.2]}, "c": {"300 K": [0.014, 0.14, 1.4, 14], "600 K": [0.014, 0.14, 1.4, 13], "900 K": [0.026, 0.14, 1.3, 12]}}, "undoped_seebeck_coefficient_microvolt_per_K": {"600 K": -412, "900 K": -290}, "undoped_seebeck_coefficient_with_scattering_by_density_of_states_microvolt_per_K": {"600 K": -662, "900 K": -440}, "undoped_seebeck_coefficient_by_axis_microvolt_per_K": {"a": {"600 K": -312, "900 K": -250}, "b": {"600 K": -618, "900 K": -409}, "c": {"600 K": -498, "900 K": -317}}, "undoped_conductivity_over_relaxation_time_1e18_per_ohm_m_s": {"600 K": 0.0023, "900 K": 0.052}, "undoped_conductivity_over_relaxation_time_by_axis_1e18_per_ohm_m_s": {"a": {"600 K": 0.004, "900 K": 0.098}, "b": {"600 K": 0.0013, "900 K": 0.025}, "c": {"600 K": 0.0016, "900 K": 0.034}}, "undoped_carriers_of_each_sign_per_cm3": {"600 K": 1.5e+16, "900 K": 4.2e+17}, "fermi_level_below_the_valence_band_top_eV": {"300 K": [-0.1, -0.04, 0.03, 0.22], "600 K": [-0.26, -0.14, -0.01, 0.2], "900 K": [-0.43, -0.26, -0.07, 0.18]}, "conductivity_mass_in_electron_masses": {"300 K": [0.95, 0.95, 0.94, 1.1], "600 K": [0.99, 0.99, 0.99, 1.2], "900 K": [1.1, 1.1, 1.1, 1.4]}, "seebeck_mass_in_electron_masses": {"300 K": [1.7, 1.7, 1.7, 1.1], "600 K": [1.5, 1.5, 1.5, 1.1], "900 K": [1.4, 1.4, 1.4, 1.1]}, "highest_power_factor_over_relaxation_time_1e10_W_per_m_K2_s": {"300 K": 9.8, "600 K": 20, "900 K": 26}, "doping_at_that_power_factor_per_cm3": {"300 K": 2e+20, "600 K": 3e+20, "900 K": 3e+20}, "seebeck_coefficient_at_that_power_factor_microvolt_per_K": {"300 K": 141, "600 K": 168, "900 K": 178}, "gap_of_these_bands_eV": 0.8}, "structure": {"cell": {"a": 3.761, "b": 11.754, "c": 6.039}, "sites": [["Ag", "4d", 0, 0.342, 0], ["Ge", "2a", 0, 0, 0.028], ["S", "2b", 0, 0.5, 0.2902], ["S", "4d", 0, 0.1575, 0.2161]], "relaxed_in": "r²SCAN", "starting_structure": "a calculated one from the Alexandria database"}, "ground_state": {"method": "r²SCAN", "program": "dft", "energy_above_hull_meV_per_atom": 28, "magnetic_order": "none"}, "notes_on_the_results": {"notes": ["The bands are r²SCAN's, corrected by a fit to HSE06's own levels at 53 k-points. Near the edges the fit misses a point that is left out of it by about 1 meV, on average.", "The bands have a gap of 0.80 eV, against a gap of 0.15 eV in r²SCAN with spin–orbit coupling.", "Within 0.3 eV of their top, the valence bands have maxima at the zone-boundary point k = (0, 1, 0) (one valley). Here k is in the reciprocal axes of the conventional cell. Valleys with a barrier of under 15 meV between them count as one.", "The undoped crystal's own electrons and holes change the coefficient by 10 μV/K or more up to 10¹⁸ per cm³ at 900 K, and the second set's often at heavier doping and lower temperature too. Those values hang on the gap, and on giving electrons and holes the same relaxation time.", "The undoped values hang on the gap, and the coefficient above all on the assumption that electrons and holes have the same relaxation time. At 600 K they hold only for a perfect crystal, since a real one's defects can outnumber so few carriers. At 300 K the gap is too wide for the sums to give them.", "The remaining notes are on the crystal's structure and ground state.", "The crystal lies 28 meV per atom above another structure of this formula, one from our own calculations in space group Cc.", "Another structure of this formula, one from the Materials Project in space group Cmc2_1, lies 22 meV per atom below the crystal."]}, "run_times": {"this_property": ["r²SCAN+SOC single point with band energies, 3 runs (6 atoms, 135 k-points): from 10 s (bands at 67 k-points) to 11 s (bands at 60 k-points) on 16 vCPUs (AMD EPYC), summing to 31 s.", "r²SCAN+SOC single point with band energies, 4 runs (6 atoms, 135 k-points): from 15 s (bands at 12 k-points) to 18 s (bands at 13 k-points) on 4 vCPUs (AMD EPYC), summing to 64 s.", "Gaussian-process model of a hybrid's correction to the bands, 3 runs: 1 to 2 s each on 4 vCPUs (Intel Xeon), summing to 4 s.", "HSE06+SOC single point with band energies, 2 runs (6 atoms, 45 k-points, light settings): 73 s (bands at 23 k-points) and 1.9 min (bands at 18 k-points) on 16 vCPUs (Intel Xeon).", "BoltzTraP2, band interpolation and Boltzmann transport (6 atoms, 10 bands, 156 irreducible k-points): 15 s on 4 vCPUs (Intel Xeon).", "BoltzTraP2, band interpolation and search for valleys (6 atoms, 10 bands, 156 irreducible k-points): 10 s on 4 vCPUs (Intel Xeon).", "Together these used 65 vCPU-minutes."]}}